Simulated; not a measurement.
{"formula": "Y3NTe3", "space_group": "P2_1/c", "property": "vacancy", "of": {"defect": "N vacancy", "charge": 0}, "method": {"name": "r²SCAN+rVV10 supercell, relaxed in a fixed cell", "program": "dft", "known_error": "In 25 pure metals the vacancy's energy was 0.3 eV from the measured one on average and up to 1.1 eV off, and five vacancies other than O's in compounds with a gap were 0.2 to 1.1 eV too low; no alloy or metallic compound was checked, and of magnetic compounds only two oxides, whose O vacancies were 0.3 and 0.9 eV too high."}, "notes": ["It is in a supercell of 84 atoms that repeats every 11.9 Å.", "In the compound the chemical potential of N is at most its element's, and wherever it is lower, the vacancy costs less by as much.", "This functional tends to spread electrons that may really be localised, with a distortion and a deep level, and no starting structure was made to localise a single one.", "Only the neutral defect was calculated, though in a crystal with a gap a charged one may cost less.", "The values leave out spin–orbit coupling.", "The remaining notes are on the crystal's structure and ground state.", "The gap in r²SCAN+rVV10 is typically 20 to 30% too narrow, by our tests.", "With spin–orbit coupling a gap in r²SCAN+rVV10 is usually too narrow, so it needn't be nearer the real one than the gap without."], "caution": "The crystal's structure or ground state is in some doubt; see the notes after the results.", "values": {"formation_energy_with_its_atom_put_in_its_element_eV": 4.65, "the_same_with_no_atom_moved_eV": 4.92, "element_as": "N₂ molecules", "change_of_net_moment_muB": null}, "structure": {"cell": {"a": 8.086, "b": 11.914, "c": 8.629, "beta": 108.86}, "sites": [["Y", "4e", 0.1028, 0.0236, 0.3622], ["Y", "4e", 0.2668, 0.7095, 0.1547], ["Y", "4e", 0.3391, 0.0882, 0.7952], ["N", "4e", 0.1734, 0.5349, 0.1238], ["Te", "4e", 0.0083, 0.234, 0.6871], ["Te", "4e", 0.2757, 0.5202, 0.5862], ["Te", "4e", 0.4536, 0.1916, 0.517]], "relaxed_in": "r²SCAN+rVV10", "starting_structure": "a calculated one from the Materials Project"}, "ground_state": {"method": "r²SCAN+rVV10", "program": "dft", "energy_above_hull_meV_per_atom": 0, "magnetic_order": "none"}, "notes_on_the_results": {"notes": ["Relaxing moves the nearest atoms: 4 Y by 0.12 Å outwards on average.", "It has a moment of 0.75 μB. This cell's electrons don't divide between the spins in whole numbers, as a lone defect's would, so its moment is unsure. The crystal's gap in r²SCAN+rVV10 is 1.44 eV, and the vacancy leaves 2.0 electrons in it, about 0.5 eV above the valence band, and 1.0 electrons in the conduction band or near it. In so small a cell, the vacancy's energy can lie 0.5 eV from a lone one's.", "A learned potential (PET-OMat) gave DFT its first guess, and found no other low minimum by pushing the atoms around this vacancy.", "The remaining notes are on the crystal's structure and ground state.", "The ground state's band edges weren't searched for again with spin–orbit coupling, so its gap with that may be too wide."]}, "run_times": {"this_property": ["The learned potential PET-OMat, relaxations of a supercell with a vacancy (83 atoms, 1 defect position): 40 s on 16 vCPUs (AMD EPYC).", "r²SCAN+rVV10 relaxation in a fixed cell, 3 runs (4 k-points, 5 steps): from 67 s (84 atoms) to 2.9 min (83 atoms, spin-polarised) on 16 vCPUs (Intel Xeon), summing to 5.3 min.", "r²SCAN+rVV10 single point, 5 runs: from 19 s (28 atoms, 24 k-points) to 4.0 min (83 atoms, 8 k-points, spin-polarised) on 16 vCPUs (Intel Xeon), summing to 13 min.", "r²SCAN+rVV10 single point (28 atoms, 12 k-points): 39 s on 4 vCPUs (Intel Xeon).", "Together these used 5.2 vCPU-hours.", "Its runs, timed or not, include those on the perfect crystal, but not any shared ones behind its element's energy."]}}